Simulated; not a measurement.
{"formula": "Ba3InP3", "space_group": "Cmce", "property": "band gap under pressure", "method": {"name": "r²SCAN+rVV10, from cells of slightly less and more volume with the shape and atoms relaxed, at 0 K", "program": "dft", "known_error": "In our tests of r²SCAN on nine mostly stiff crystals without moments, the gap's dE/d ln V was on average 1.0 eV from the measured one and its dE/dP 7 meV per GPa, though a soft crystal's error per GPa can be many times that."}, "caution": "Some of these results are doubtful; see the notes after them.", "values": {"gap_slope_with_pressure_meV_per_GPa": null, "gap_slope_with_log_volume_eV": null, "least_direct_gap_slope_with_log_volume_eV": 1.0, "hydrostatic_bulk_modulus_GPa": 44.0}, "structure": {"cell": {"a": 19.836, "b": 6.886, "c": 13.158}, "sites": [["Ba", "8f", 0, 0.1681, 0.152], ["Ba", "16g", 0.1771, 0.1801, 0.8686], ["In", "8d", 0.4136, 0, 0], ["P", "8f", 0, 0.2128, 0.3998], ["P", "16g", 0.1593, 0.2054, 0.6215]], "relaxed_in": "r²SCAN+rVV10", "starting_structure": "a guess, made by putting other elements into another crystal's structure, and relaxing or resizing it with learned potentials"}, "ground_state": {"method": "r²SCAN+rVV10", "program": "dft", "energy_above_hull_meV_per_atom": 27, "band_gap_eV": 0.89, "magnetic_order": "none"}, "notes_on_the_results": {"notes": ["With 2% less and more volume (steps of 0.02 in ln V), and the shape and atoms relaxed, the pressure changes by +0.92 and −0.84 GPa, which is a bulk modulus of 44.0 GPa. Each 1% of volume changes a by 0.36%, b by 0.34% and c by 0.29%.", "The r²SCAN+rVV10 gap changes by −31 meV when squeezed and by +21 meV when stretched. Those make no single slope, as the top of the valence bands moves to another k-point when stretched. The squeezed side alone gives a dE/d ln V of 1.55 eV and the stretched side 1.06, and neither counts as a result.", "The least direct gap changes by −21 meV when squeezed and by +19 meV when stretched, so its dE/d ln V is 1.00 eV and its dE/dP is −22.7 meV per GPa.", "The remaining notes are on the crystal's structure and ground state.", "The crystal lies 27 meV per atom above another structure of this formula, one built by analogy with a form of Ba₃InAs₃, in space group Pnma.", "At its size, the gap in r²SCAN+rVV10 is typically 20 to 40% too narrow, by our tests, and can be under half the real one."]}, "run_times": {"this_property": ["r²SCAN+rVV10 relaxation in a fixed cell, 6 runs (28 atoms, 48 k-points): from 16 s (3 steps) to 57 s (4 steps) on 16 vCPUs, summing to 3.5 min.", "r²SCAN+rVV10 single point with band energies, 3 runs (28 atoms, 45 k-points, bands at 16 k-points): 19 to 37 s each on 16 vCPUs, summing to 88 s.", "Together these used 79 vCPU-minutes."]}}